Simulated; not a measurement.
{"formula": "Ca3Au", "space_group": "Cmcm", "property": "orbital make-up of the electronic states", "method": {"name": "r²SCAN, with Löwdin's projections of the states", "program": "our DFT code", "known_error": "In our tests on 61 crystals, our DFT code and VASP agreed within 0.05 eV on a centre and 1 point on a share nine times in ten, but another choice of orbitals often changes a share by 10 to 60% of itself, and typically moves a centre by 0.1 eV, or by 0.3 for an early metal's d and 0.7 for a metal's p."}, "notes": ["Our DFT code projects the states on free atoms' orbitals, made orthogonal by Löwdin's method, and our own script averages over energy, so counts and shares are approximate.", "A shell's centre is the mean energy of the middle 80% of its filled states, over all its element's atoms, and its marks are the means around their 10% and 90% points. Its count includes its share of the bonds, so a formally empty shell has one too.", "Energies are from the Fermi level, and states are counted down to −12 eV. A shell may have gaps between its marks, so its centre is a mean and needn't be a level. Weight in a distant band can pull a mark far out, and the centre too.", "Densities of states are of both spins, and are converged to about 5%, except beside narrow peaks and in dips. Those at the Fermi level are averaged over about 0.1 eV, so beside a steep edge they take in its tail.", "The empty d shell of Ca is projected on for the shares, and not for the counts.", "The d shell of Ca is wide enough to take in part of the neighbours' states, so its weight at the Fermi level can be too high.", "These states are calculated without spin–orbit coupling, which would split Au 5d."], "caution": "Some of these results are doubtful; see the notes after them.", "values": {"filled_shells": {"Au 5d": {"electrons_per_atom": 9.9, "centre_eV": -4.86, "lower_mark_eV": -5.0, "upper_mark_eV": -4.7}}, "states_at_the_fermi_level_per_eV_per_atom": 0.85, "mean_states_per_eV_per_atom_in_ranges_from_the_fermi_level": {"−1.5 to 0 eV": 0.49, "−0.3 to 0 eV": 0.73, "0 to 0.3 eV": 0.95, "0 to 1.5 eV": 1.05}, "shares_at_the_fermi_level_percent": {"Ca 3d": 55, "Au 5d": 1, "the rest": 44}, "states_at_the_fermi_level_per_eV_per_atom_of_its_element": {"Ca 3d": 0.63, "Au 5d": 0.037}}, "structure": {"cell": {"a": 4.127, "b": 13.222, "c": 9.678}, "sites": [["Ca", "4c", 0, 0.0753, 0.25], ["Ca", "8f", 0, 0.3531, 0.0651], ["Au", "4c", 0, 0.7439, 0.25]], "relaxed_in": "r²SCAN", "starting_structure": "a calculated one from the Alexandria database"}, "ground_state": {"method": "r²SCAN", "program": "our DFT code", "energy_above_hull_meV_per_atom": 10, "magnetic_order": "none"}, "notes_on_the_results": {"notes": ["Within 1.5 eV of the Fermi level the density of states, per eV and atom and averaged over about 0.1 eV, is highest (1.22) at +0.35 eV. Within 1.5 eV of the Fermi level it is lowest (0.24) at −1.35 eV.", "The rest of the states lies in shells that aren't named, such as most elements' outer s, or in no orbital, as between the atoms. At the Fermi level it is so large that the named shells are a poor description. Most metals' empty p shells aren't projected on, so their neighbours' counts and shares take in part of that weight.", "The remaining notes are on the crystal's structure and ground state.", "Another structure of this formula, a measured one (COD 1510066) in space group Pnma, lies 8 meV per atom below the crystal."]}, "run_times": {"this_property": ["Our DFT code, r²SCAN single point with density of states, 2 runs (8 atoms, 324 k-points, 2,023-point k-mesh for the density of states): 23 to 31 s each on 16 vCPUs (AMD EPYC).", "Of these, the runs added for the analysis of the shells (methods run: r²SCAN) used 8.3 vCPU-minutes.", "Of these, the runs added for the analysis of the Fermi level (methods run: r²SCAN) used 6.1 vCPU-minutes.", "A calculation may also rest on runs that weren't added for it."]}}